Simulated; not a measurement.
{"formula": "CsEuMgSe3", "space_group": "Cmcm", "property": "Bader charges", "method": {"name": "r²SCAN+rVV10, with Bader's analysis of the density", "program": "our DFT code", "known_error": "In our tests on over 100 crystals, our DFT code's and VASP's mean charges of an element differed by 0.01 e in the median, and by about 0.3 e at most, in perchlorates, where our DFT code's match a calculation with all the electrons."}, "notes": ["Sites are numbered by element in the order of the structure's list, and are given only where an element's atoms differ by 0.05 e or more.", "A Bader charge is not an oxidation state: in a salt it's usually smaller, and in an alloy it also counts how the atoms share the space.", "Our own script averages the atoms' charges, and gives any maximum of the density on a bond between two like atoms of a non-metal or metalloid to those atoms.", "Electrons between the atoms, as in an electride, count as an atom's unless the density has a maximum there.", "The remaining notes are on the crystal's structure and ground state.", "r²SCAN can make the volume of a compound of divalent Eu 5% too small."], "caution": "The crystal's structure or ground state is in some doubt; see the notes after the results.", "structure": {"cell": {"a": 4.364, "b": 15.508, "c": 11.428}, "sites": [["Cs", "4c", 0, 0.26, 0.25], ["Eu", "4a", 0, 0, 0], ["Mg", "4c", 0, 0.5373, 0.25], ["Se", "4c", 0, 0.9462, 0.25], ["Se", "8f", 0, 0.3801, 0.5576]], "relaxed_in": "r²SCAN+rVV10", "starting_structure": "a calculated one from the Alexandria database"}, "values": {"mean_charges_e": {"Cs": 0.81, "Eu": 1.67, "Mg": 1.63, "Se": -1.37}, "charges_of_unlike_sites_e": {"Se1": -1.49, "Se2": -1.31}, "mean_basin_volumes_Å3": {"Cs": 39.3, "Eu": 18.9, "Mg": 6.5, "Se": 42.9}}, "ground_state": {"method": "r²SCAN+rVV10", "program": "our DFT code", "energy_above_hull_meV_per_atom": 54, "magnetic_order": "antiferromagnetic", "kind_of_order_is_decided_in_this_method": false}, "notes_on_the_results": {"notes": ["The remaining notes are on the crystal's structure and ground state.", "The magnetic order is undecided, since the lowest states are too close to rank with confidence.", "r²SCAN puts europium's filled 4f states too high, which often closes a gap. In that functional the crystal's electrons nearly fill whole bands, so the real one may well be a semiconductor.", "r²SCAN+rVV10 can choose the wrong magnetic order in a metal."]}, "run_times": {"this_property": ["Our DFT code, r²SCAN+rVV10 single point with Bader charges (24 atoms, 144 k-points, spin-polarised): 3.8 min on 16 vCPUs (Intel Xeon)."]}}